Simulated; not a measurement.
{"formula": "CuInO2", "space_group": "R-3m", "property": "lattice thermal conductivity", "of": {"temperature_K": 600}, "method": {"name": "the phonons' Boltzmann equation with three-phonon, four-phonon and isotope scattering, and wave-like tunnelling between branches, on forces from r²SCAN", "program": "The DFT code, phono3py 4.13 and FourPhonon 1.3, with our own scripts for the force constants", "known_error": "In our test of r²SCAN near 300 K on 44 crystals that are bonded in three dimensions, it lay typically 13% above single crystals' measured values and 50% above polycrystals', and one in ten was off by a factor of 2."}, "notes": ["The crystal is taken as perfectly ordered, and any mixing of its elements on one kind of site, as in a solid solution, would usually lower the conductivity, and greatly if their masses differ widely.", "The conductivity is a mean over directions, for the perfect lattice as it is at 0 K, whether or not that survives to this temperature.", "The force constants were fitted to the forces in 108 randomly displaced supercells, with Born charges found by perturbation theory with r²SCAN.", "The strongest bonds set the cubic forces' share, which says little of a loosely held atom.", "The carriers' medians are weighted by the heat that each mode carries, and that of the free path needn't be the product of the other two. These medians follow whichever modes still carry the heat, so more scattering can raise them.", "Branches are counted from the lowest at each wavevector.", "The phonons' mesh has 3,969 wavevectors, and a listed mode's share of the heat is that of all its equivalent wavevectors together. The modes nearest Γ also stand for the longer waves that the mesh misses, so their shares, and those of the lowest frequencies, depend on the mesh. The four-phonon rates are sampled at random, so the lifetime and share of a mode that is scattered mostly that way can be far off.", "Tunnelling between branches is in the conductivity, and is left out of the shares of the heat and of the medians. Tunnelling isn't calculated again for any figure in grains, with one isotope or without four-phonon scattering.", "The grains' walls are taken to scatter every phonon.", "Wavevectors q are in the reciprocal axes of the conventional cell.", "The remaining notes are on the crystal's structure and ground state.", "r²SCAN binds monovalent Cu in oxides too weakly against divalent Cu and the metal, by about 0.1 eV for each Cu atom in our test against measurement. So it makes Cu₂O unstable against CuO and Cu, though the real one is stable.", "r²SCAN puts Cu's and Ag's filled d levels too high, so such a compound's gap is typically 0.8 to 1.5 eV too narrow, and can close."], "structure": {"cell": {"a": 3.307, "c": 17.317}, "sites": [["Cu", "3a", 0, 0, 0], ["In", "3b", 0, 0, 0.5], ["O", "6c", 0, 0, 0.1056]], "relaxed_in": "r²SCAN", "starting_structure": "a measured one from the Crystallography Open Database"}, "values": {"conductivity_W_per_m_K": 13, "conductivity_by_axis_W_per_m_K": {"a": 11, "b": 11, "c": 16}, "isotopically_pure_conductivity_W_per_m_K": 13, "conductivity_in_100_nm_grains_W_per_m_K": 7.7, "lattice_thermal_diffusivity_mm2_per_s": 4.5, "isochoric_heat_capacity_MJ_per_m3_K": 2.85, "heat_carriers": {"median_free_path_nm": 61, "median_speed_km_per_s": 2.8, "median_lifetime_ps": 17, "percent_of_heat_capacity_that_carries_half_the_heat": 1.2}, "frequency_below_which_heat_is_carried_cm-1": {"50%": 62, "90%": 163}, "percent_of_heat_by_frequency_cm-1": {"0 to 25": 9, "25 to 50": 28, "50 to 75": 27, "75 to 100": 13, "100 to 125": 6, "125 to 150": 6, "150 to 175": 4, "175 to 200": 2, "200 to 225": 1, "225 to 250": 1, "over 250": 5}, "percent_of_heat_by_branch": {"1": 27, "2": 26, "3": 28, "4": 5, "5": 8, "6": 1, "7 to 12": 4}, "modes_that_carry_the_most_heat": [{"branch": 3, "at": "q = (1/21, 0, 0)", "equivalent_wavevectors": 6, "frequency_cm-1": 30, "speed_km_per_s": 5.2, "lifetime_ps": 110, "percent_of_heat": 4.6}, {"branch": 2, "at": "q = (1/21, 0, 0)", "equivalent_wavevectors": 6, "frequency_cm-1": 16, "speed_km_per_s": 2.9, "lifetime_ps": 180, "percent_of_heat": 2.2}, {"branch": 3, "at": "q = (1/21, 0, 1/3)", "equivalent_wavevectors": 6, "frequency_cm-1": 51, "speed_km_per_s": 6.6, "lifetime_ps": 32, "percent_of_heat": 2.1}, {"branch": 3, "at": "q = (0, 1/21, 1/3)", "equivalent_wavevectors": 6, "frequency_cm-1": 51, "speed_km_per_s": 6.6, "lifetime_ps": 32, "percent_of_heat": 2.1}, {"branch": 1, "at": "q = (1/21, 0, 0)", "equivalent_wavevectors": 6, "frequency_cm-1": 10, "speed_km_per_s": 1.8, "lifetime_ps": 400, "percent_of_heat": 1.9}, {"branch": 3, "at": "q = (1/21, 1/21, 1/3)", "equivalent_wavevectors": 12, "frequency_cm-1": 62, "speed_km_per_s": 5.3, "lifetime_ps": 28, "percent_of_heat": 1.8}, {"branch": 2, "at": "q = (1/21, 0, 1/3)", "equivalent_wavevectors": 6, "frequency_cm-1": 27, "speed_km_per_s": 3.6, "lifetime_ps": 86, "percent_of_heat": 1.6}, {"branch": 2, "at": "q = (1/21, 1/21, 1/3)", "equivalent_wavevectors": 12, "frequency_cm-1": 37, "speed_km_per_s": 3.3, "lifetime_ps": 54, "percent_of_heat": 1.4}], "heat_capacity_weighted_anharmonic_linewidth_percent_of_frequency": 2.7, "cubic_forces_at_classical_thermal_displacements_percent_of_harmonic": 28, "four_phonon_percent_of_heat_carrying_phonons_scattering": 19, "tunnelling_percent_of_conductivity": 1}, "ground_state": {"method": "r²SCAN", "program": "dft", "energy_above_hull_meV_per_atom": 21, "magnetic_order": "none"}, "notes_on_the_results": {"notes": ["The conductivity would be 26% higher without four-phonon scattering, and unchanged in the relaxation-time approximation.", "Our own correction for the longest sound waves, which phono3py's mesh samples poorly, gives 9% of the conductivity.", "A separate calculation of its harmonic spectrum, by frozen waves, found no imaginary mode at its own wavevectors."]}, "run_times": {"this_property": ["Drawing of randomly displaced supercells: 1 s on 4 vCPUs (AMD EPYC).", "r²SCAN single point, 108 runs: from 13 s (20 atoms, 18 k-points) to 72 s (32 atoms, 18 k-points) on 4 vCPUs, summing to 61 min.", "r²SCAN single point, 4 runs (32 atoms): from 15 s (36 k-points) to 33 s (32 k-points) on 16 vCPUs, summing to 92 s.", "r²SCAN DFPT permittivity and Born charges with their ground state (4 atoms, 500 k-points, 600-point k-mesh for the field's response in a reduced basis): 69 s on 4 vCPUs (AMD EPYC).", "phono3py and FourPhonon, phonon Boltzmann transport with three-phonon scattering and randomly sampled four-phonon processes, after a fit of force constants to given forces (4 atoms, 3,969 three-phonon q-points): 3.3 min on 16 vCPUs (Intel Xeon).", "Together these used 5.4 vCPU-hours."]}}